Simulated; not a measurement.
{"formula": "Sr2ScRhO6", "space_group": "Fm-3m", "property": "Bader charges", "method": {"name": "r²SCAN, with Bader's analysis of the density", "program": "our DFT code", "known_error": "In our tests on over 100 crystals, our DFT code's and VASP's mean charges of an element differed by 0.01 e in the median, and by about 0.3 e at most, in perchlorates, where our DFT code's match a calculation with all the electrons."}, "notes": ["A Bader charge is not an oxidation state: in a salt it's usually smaller, and in an alloy it also counts how the atoms share the space.", "Our own script averages the atoms' charges, and gives any maximum of the density on a bond between two like atoms of a non-metal or metalloid to those atoms.", "Electrons between the atoms, as in an electride, count as an atom's unless the density has a maximum there.", "The remaining notes are on the crystal's structure and ground state.", "Without a U, r²SCAN can turn an insulating oxide or halide with moments into a metal.", "r²SCAN can give a metal moments that are too large, or that the real one lacks, and can choose the wrong order."], "caution": "The crystal's structure or ground state is in some doubt; see the notes after the results.", "structure": {"cell": {"a": 7.968}, "sites": [["Sr", "8c", 0.25, 0.25, 0.25], ["Sc", "4a", 0, 0, 0], ["Rh", "4b", 0.5, 0.5, 0.5], ["O", "24e", 0.2571, 0, 0]], "relaxed_in": "r²SCAN", "starting_structure": "a calculated one from the Alexandria database"}, "values": {"mean_charges_e": {"Sr": 1.64, "Sc": 2.06, "Rh": 1.87, "O": -1.2}, "mean_basin_volumes_Å3": {"Sr": 16.3, "Sc": 7.8, "Rh": 9.6, "O": 12.7}}, "ground_state": {"method": "r²SCAN", "program": "our DFT code", "energy_above_hull_meV_per_atom": 0, "magnetic_order": "ferromagnetic"}, "notes_on_the_results": {"notes": ["The remaining notes are on the crystal's structure and ground state.", "The Rh ions lie on a symmetry axis and, by a rough count from the net moment, may have their d level partly filled. Uniform strains that split it led to no clearly lower state, but no run started from a Jahn–Teller distortion that alternates from ion to ion. So r²SCAN could have missed a gap that needs such a distortion, or an order of the orbitals or charges.", "The ground state leaves out spin–orbit coupling, which is strong on Rh, and can change or remove the moments, and with them the order and any gap."]}, "run_times": {"this_property": ["Our DFT code, r²SCAN single point with Bader charges (10 atoms, 1,024 k-points, spin-polarised): 15 s on 4 vCPUs (AMD EPYC)."]}}